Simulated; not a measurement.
{"formula": "CaAu4Al3", "space_group": "P4/mmm", "property": "optical response and colour of a metal", "method": {"name": "r²SCAN", "program": "dft", "known_error": "In our tests on 21 metals, its reflectance near 633 nm missed the measured one by 4 percentage points in the median, but by 19 to 28 in copper, TiN and AuAl₂, and in an earlier test by 38 in VN."}, "notes": ["The spectrum is that of independent particles, without local fields or spin–orbit coupling. The free electrons' damping isn't calculated, but taken as 0.1 eV. The transitions between bands are smeared by 0.1 eV, and their lifetimes, which would smooth peaks and dips, are left out.", "A reflectance is a flat surface's at normal incidence, and the colour is that of its mirror reflection in daylight. They and ε are means over polarisations. The film is free-standing and has that mean ε, and the sunlight is AM1.5G. The sphere is far smaller than the wavelength, and a value for a range is a mean over photon energy.", "r²SCAN puts the filled d bands of Au too high, so any transitions from them begin too low, in a true metal by some tenths of an eV.", "The lowest plasmon is taken as the first energy at which ε₁ rises through zero with an ε₂ under 2, or under 5 if that zero is sharp. The strongest peak of energy loss can lie far higher. Over 8 eV ε₁ often grazes zero, so the plasmon can be many eV wide, and another zero could have counted. Its energy hasn't been tested against measurement."], "structure": {"cell": {"a": 4.396, "c": 8.127}, "sites": [["Ca", "1a", 0, 0, 0], ["Au", "4i", 0, 0.5, 0.3189], ["Al", "1b", 0, 0, 0.5], ["Al", "2h", 0.5, 0.5, 0.1599]], "relaxed_in": "r²SCAN", "starting_structure": "a calculated one from the Alexandria database"}, "values": {"unscreened_plasma_energy_of_free_electrons_eV": 6.18, "least_unscreened_plasma_energy_over_polarisations_eV": 3.89, "polarisation_of_plasmon_and_onset": "across c", "lowest_plasmon_eV": 10.38, "interband_onset_eV": null, "reflectance_percent": {"450 nm": 69, "550 nm": 76, "633 nm": 76, "650 nm": 76}, "permittivity_at_633_nm": {"ε1": -18, "ε2": 16}, "interband_ε2": {"0.5 eV": 76, "0.75 eV": 71, "1 eV": 56, "1.25 eV": 35, "1.5 eV": 28, "2 eV": 16, "3 eV": 6.3, "5 eV": 4.1}, "plasmonic_quality_−ε1/ε2_at_633_nm": 1.1, "colour_CIELAB": {"L*": 90, "a*": -2, "b*": 5, "C*": 5}, "sunlight_absorbed_by_an_opaque_piece_percent": 23, "daylight_through_a_10_nm_film_percent": 26, "width_of_hyperbolic_range_eV": 0.0, "absorption_of_a_small_sphere_in_water_um2_per_um3": {"400 to 700 nm": 17, "700 to 1350 nm": 2.6}, "mean_interband_ε2_from_800_to_2500_nm": 53}, "ground_state": {"method": "r²SCAN", "program": "dft", "energy_above_hull_meV_per_atom": 111, "magnetic_order": "none"}, "notes_on_the_results": {"notes": ["The free electrons' plasma energy is 6.18 eV (7.1 across c and 3.9 along c). The plasmon is given for light polarised across c, where the crystal conducts best. That polarisation's ε₁ first rises through zero at 8.07 eV, but with an ε₂ of 2.4 that is too damped to count as a plasmon. With such a loss a zero counts only if its width is under a fifth of its energy, and this one's width is more than that energy. The lowest zero that is sharp, or has little loss, is the plasmon at 10.38 eV.", "For light polarised across c, the ε₂ of the transitions between bands is already over 1 at 0.3 eV, the lowest energy that is looked at, so no onset is given. A clear window, in which it stays under 1 just above the plasmon, is looked for only where the plasmon lies under 5 eV.", "Between 0.5 and 5 eV, a small sphere of it in water absorbs with its most prominent peak at 4.36 eV, where its cross-section for each volume is 115 μm² per μm³ and ε is −2.6 + 3.0i for the polarisation that absorbs most. The sphere's plasmon needs ε₁ near −3.5 and a small ε₂.", "From 0.41 eV to 0.70 eV, ε₁ is negative for one polarisation and positive for another. But to count as hyperbolic it has to be larger in size than ε₂ in both, and no such range is 0.05 eV wide. Within that stretch it comes nearest at 0.52 eV, where ε is −139 + 105i across c and 23 + 102i along c."]}, "run_times": {"this_property": ["r²SCAN single point with independent-particle optics (8 atoms, 384 k-points, 192-point k-mesh for the optics, 102 bands, k·p interpolation between the k-points): 79 s on 4 vCPUs (Intel Xeon)."]}}